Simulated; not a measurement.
{"material": "amorphous Si₆₃Al₂₇B₁₀ oxide", "nominal_atomic_percent": {"Al": 9.59, "B": 3.55, "O": 64.48, "Si": 22.38}, "how_its_cells_were_made": "The learned potential PET-MAD-S 1.6 cooled 6 melts of about 100 atoms (starting temperature 4400 to 4500 K) at 120 K/ps, with its pressure corrected to DFT's, to 45% of their starting temperature, and then to 300 K in a few ps. VASP, in r²SCAN+rVV10 without spin, then relaxed each glass's atoms and volume at 0 K. Springs kept the hot anions from pairing. So fast a quench leaves more disorder than a real glass has, and the composition may really crystallise or unmix.", "cell": "Number 1 of 6. One cell's values scatter about the glass's.", "atoms_in_the_cell": {"Al": 10, "B": 4, "O": 67, "Si": 23}, "structure": {"method": "A learned potential's quench, last relaxed in r²SCAN+rVV10 by our DFT code.", "cubic_cell_side_angstrom": 11.381, "positions_angstrom": {"Al": [[8.57, 5.35, 2.77], [6.6, 3.73, 9.13], [2.26, 10.37, 2.25], [8.89, 5.27, 9.13], [10.56, 2.89, 9.59], [2.31, 9.19, 4.58], [0.36, 7.53, 6.63], [0.55, 4.78, 7.71], [4.76, 1.24, 8.28], [1.93, 9.58, 7.42]], "B": [[4.84, 7.8, 11.13], [9.16, 0.77, 8.17], [0.01, 6.12, 0.95], [1.88, 8.67, 0.09]], "O": [[7.91, 0.17, 8.2], [4.96, 1.87, 1.16], [4.8, 4.8, 8.75], [1.57, 8.39, 10.16], [0.97, 9.89, 3.49], [8.49, 1.64, 3.91], [8.62, 8.3, 0.58], [10.92, 1.89, 4.99], [5.39, 4.37, 1.87], [7.57, 4.84, 7.98], [10.55, 0.3, 2.93], [3.02, 3.31, 2.11], [10.41, 4.51, 8.73], [3.09, 8.72, 3.01], [5.58, 3.87, 10.8], [8.22, 3.32, 5.92], [5.0, 8.75, 10.21], [3.19, 10.63, 4.84], [2.64, 1.83, 11.33], [4.67, 11.25, 9.32], [3.44, 9.19, 8.15], [4.13, 3.53, 6.53], [8.42, 7.05, 2.89], [4.24, 0.84, 6.69], [10.01, 2.87, 11.24], [8.53, 6.81, 9.71], [9.84, 9.25, 2.77], [0.47, 5.04, 1.71], [7.66, 4.15, 3.54], [1.92, 9.9, 0.63], [1.8, 11.21, 6.95], [4.71, 8.07, 1.1], [0.9, 2.91, 9.66], [10.47, 8.42, 10.07], [1.9, 8.3, 6.01], [3.44, 6.04, 2.44], [9.39, 1.95, 8.75], [6.17, 4.99, 5.82], [10.21, 0.11, 7.56], [0.21, 6.16, 10.96], [10.21, 5.27, 3.8], [0.44, 6.79, 8.35], [8.03, 4.12, 10.2], [4.75, 6.45, 10.8], [2.21, 1.73, 5.17], [6.0, 2.57, 4.75], [8.77, 9.33, 7.14], [10.6, 7.69, 5.22], [2.87, 0.58, 2.25], [0.07, 9.19, 7.39], [10.46, 2.95, 2.66], [8.06, 9.41, 9.7], [2.3, 4.97, 8.01], [8.93, 4.93, 1.15], [0.02, 5.7, 6.23], [10.36, 10.34, 5.2], [2.99, 4.36, 10.7], [0.74, 3.26, 6.82], [8.72, 5.91, 5.89], [6.06, 2.33, 8.43], [3.36, 2.6, 8.83], [7.43, 2.76, 0.92], [6.13, 9.54, 7.96], [1.04, 3.87, 4.17], [10.77, 7.15, 1.61], [2.18, 7.55, 0.85], [4.16, 4.43, 4.21]], "Si": [[8.68, 3.62, 0.27], [3.56, 4.02, 7.91], [7.68, 9.94, 8.22], [9.38, 7.94, 1.96], [2.37, 2.89, 10.18], [5.13, 3.83, 5.32], [0.31, 7.39, 9.87], [2.9, 0.44, 5.92], [4.42, 4.99, 10.35], [4.77, 9.71, 8.89], [10.18, 6.15, 5.23], [7.59, 2.85, 4.47], [11.36, 4.25, 3.03], [3.95, 4.53, 2.64], [10.73, 10.24, 3.64], [3.34, 1.84, 1.42], [0.92, 2.68, 5.37], [5.88, 3.16, 0.92], [7.67, 4.78, 6.36], [10.1, 1.68, 3.63], [3.4, 7.55, 1.9], [10.19, 10.08, 6.79], [8.89, 8.22, 10.37]]}}, "density": {"method": "The volume that VASP's r²SCAN+rVV10 gave after the learned potential's quench.", "known_error": "It was 4% from the measured density (root mean square) in 45 oxide glasses and dense films.", "g_per_cm3": 2.29}, "thermal_conductivity": {"method": "Calculated by the harmonic theory of Allen and Feldman, in r²SCAN+rVV10 without spin, by our plane-wave PAW DFT code. That relaxed the cell's atoms again at its volume, to 0.003 eV/Å, and found its force constants by perturbation theory, at 500 eV and Γ. They were interpolated to 4×4×4 wavevectors, with the long-ranged forces of the Born charges. A mode's diffusivity sums its couplings to the others by the heat flux, and we gave that sum's delta function a Gaussian's standard deviation of 1.5 meV, which is four spacings of the lower half of the modes. The modes have Bose–Einstein statistics, and the structure is frozen at every temperature. Anharmonicity, the long free paths of sound waves, any electrons' heat and a film's interfaces are left out.", "known_error": "It usually reads low, and it failed its check on films. For about 55 bulk oxide glasses at room temperature, it gave a median 0.8 of the measured value, and 0.65 to 1.1 for eight in ten. About a quarter of those were measured as diffusivities, which we multiplied by our own heat capacities. For 19 oxide and nitride films the median was 0.8 too, but that range was 0.5 to 1.6, and it predicted the changes between one laboratory's films no better than assuming none. In–Zn and In–Ga–Zn oxides read 0.45 to 0.75, and no oxide of Hf or Zr could be checked. Other temperatures are nearly unchecked, and the cold values can be much lower still, as Si₃N₄'s was at 100 K.", "at_300_k_w_per_m_k": 0.82, "along_x_y_and_z_at_300_k_w_per_m_k": [0.724, 0.806, 0.931], "by_temperature_w_per_m_k": {"100 K": 0.393, "150 K": 0.555, "200 K": 0.671, "250 K": 0.756, "300 K": 0.82, "400 K": 0.908, "500 K": 0.962, "600 K": 0.998}}, "dielectric_response": {"method": "Perturbation theory in r²SCAN+rVV10 by our DFT code, on a shifted 2×2×2 mesh, with the ions' part from the harmonic modes at Γ. One soft mode can dominate that part in a cell.", "known_error": "These weren't themselves checked against measurements. In 356 oxide cells both constants were a median 2% above those of a method in VASP, whose static constant erred by about 25% against measured oxides. That one was 1.6 to 1.8 times too high for five of nine films with much La or Zr, and only 0.4 to 0.6 of the four highest measured constants, those of Nb₂O₅, SrTa₂O₆, LaLuO₃ and a bismuth borate.", "electronic_dielectric_constant": 2.22, "static_dielectric_constant": 4.42, "mean_born_charges_e": {"Al": 2.67, "B": 2.24, "O": -1.61, "Si": 3.14}}, "run_times": ["r²SCAN+rVV10 relaxation, perturbation theory with a field and Allen–Feldman sums in our DFT code (104 atoms): 415 s on 16 vCPUs (AMD EPYC)."]}